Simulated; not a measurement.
{"formula": "C14H12Cl6Si2", "space_group": "P-1", "property": "orbital make-up of the electronic states", "method": {"name": "r²SCAN+rVV10, with Löwdin's projections of the states", "program": "our DFT code", "known_error": "In our tests on 61 crystals, our DFT code and VASP agreed within 0.05 eV on a centre and 1 point on a share nine times in ten, but another choice of orbitals often changes a share by 10 to 60% of itself, and typically moves a centre by 0.1 eV, or by 0.3 for an early metal's d and 0.7 for a metal's p."}, "notes": ["Our DFT code projects the states on free atoms' orbitals, made orthogonal by Löwdin's method, and our own script averages over energy, so counts and shares are approximate.", "A shell's centre is the mean energy of the middle 80% of its filled states, over all its element's atoms, and its marks are the means around their 10% and 90% points. Its count includes its share of the bonds, so a formally empty shell has one too.", "Energies are from the valence-band top, and states are counted down to −12 eV, or −17 for Si 3p, C 2p and Cl 3p. A shell may have gaps between its marks, so its centre is a mean and needn't be a level. Weight in a distant band can pull a mark far out, and the centre too.", "The shares of the highest filled and the lowest empty state are means over any states that are degenerate with them. Those within 0.3 eV can differ, since a flatter band nearby can outweigh that state.", "The rest of the states lies in shells that aren't named, such as most elements' outer s, or in no orbital, as between the atoms.", "The remaining notes are on the crystal's structure and ground state.", "In a crystal of molecules, the gap in r²SCAN+rVV10 was typically 35 to 45% narrower than by G₀W₀ in our tests."], "structure": {"cell": {"a": 6.306, "b": 8.55, "c": 9.341, "alpha": 80.64, "beta": 70.75, "gamma": 68.39}, "sites": [["Si", "2i", 0.1501, 0.1946, 0.3422], ["C", "2i", 0.0409, 0.1726, 0.866], ["C", "2i", 0.0472, 0.0688, 0.7637], ["C", "2i", 0.1143, 0.9879, 0.4305], ["C", "2i", 0.1274, 0.8813, 0.3113], ["C", "2i", 0.14, 0.6722, 0.1051], ["C", "2i", 0.3122, 0.7276, 0.2781], ["C", "2i", 0.3177, 0.6232, 0.1765], ["H", "2i", 0.1423, 0.5901, 0.0271], ["H", "2i", 0.1782, 0.1325, 0.9227], ["H", "2i", 0.1916, 0.9491, 0.741], ["H", "2i", 0.2711, 0.9251, 0.4716], ["H", "2i", 0.4503, 0.6884, 0.3345], ["H", "2i", 0.4597, 0.5026, 0.1539], ["Cl", "2i", 0.1643, 0.6382, 0.6861], ["Cl", "2i", 0.268, 0.3017, 0.4663], ["Cl", "2i", 0.3965, 0.161, 0.1329]], "relaxed_in": "r²SCAN+rVV10", "starting_structure": "a measured one from the Crystallography Open Database"}, "values": {"filled_shells": {"Si 3p": {"electrons_per_atom": 1.9, "centre_eV": null, "lower_mark_eV": null, "upper_mark_eV": -3.3}, "C 2p": {"electrons_per_atom": 3.2, "centre_eV": null, "lower_mark_eV": null, "upper_mark_eV": -0.5}, "H 1s": {"electrons_per_atom": 0.7, "centre_eV": -5.17, "lower_mark_eV": -9.3, "upper_mark_eV": -2.4}, "Cl 3p": {"electrons_per_atom": 5.4, "centre_eV": -3.14, "lower_mark_eV": -5.7, "upper_mark_eV": -1.9}}, "shares_within_0.3_eV_of_the_valence_band_top_percent": {"C 2p": 89, "Cl 3p": 7, "Si 3p": 2, "the rest": 2}, "shares_within_0.3_eV_of_the_conduction_band_bottom_percent": {"C 2p": 76, "Si 3p": 5, "Cl 3p": 4, "H 1s": 1, "the rest": 15}, "shares_of_the_highest_filled_state_percent": {"C 2p": 83, "Cl 3p": 11, "Si 3p": 3, "the rest": 3}, "shares_of_the_lowest_empty_state_percent": {"C 2p": 70, "Si 3p": 6, "Cl 3p": 5, "H 1s": 1, "the rest": 18}}, "ground_state": {"method": "r²SCAN+rVV10", "program": "our DFT code", "energy_above_hull_meV_per_atom": 112, "magnetic_order": "none"}, "notes_on_the_results": {"notes": ["Part of Si 3p lies far down, among the s bands, which pull its lower mark down to −15.8 eV, and can pull its centre too, which comes out at −8.21 eV, so neither is given as a value.", "Part of C 2p lies far down, among the s bands, which pull its lower mark down to −10.9 eV, and can pull its centre too, which comes out at −4.56 eV, so neither is given as a value.", "The remaining notes are on the crystal's structure and ground state.", "Its volume ends 6% smaller than in the measured structure from which it began. The calculation leaves out thermal and zero-point expansion."]}, "run_times": {"this_property": ["Our DFT code, r²SCAN+rVV10 single point with density of states (34 atoms, 60 k-points, 490-point k-mesh for the density of states): 96 s on 16 vCPUs (Intel Xeon)."]}}